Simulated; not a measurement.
{"subject": "Diffusion of Se along the coincidence interface of Cu(111) with N-terminated WC-type TaN(0001)", "series": ["Solutes and the host's own atoms diffusing along the coincidence interface of Cu(111) with N-terminated WC-type TaN(0001), in which the moving element changes", "Diffusion of Se along interfaces of Cu (fcc), in which the liner or cap changes"], "method": "Plane-wave PAW r²SCAN, at a cutoff of 510 eV, with no spin–orbit coupling, zero-point energy, tunnelling or entropy. The periodic cell has 147 sites and one defect, 8.8 Å from its images. Its size is fixed, as are the atoms at its second interface, 14.0 Å away through the Cu and 9.9 Å on the other side. The perfect crystal's cell has 108 sites, and meshes that are about as dense. A learned potential proposed the defect's forms and the hops between them, some of several atoms at once, from 4.5 Å into the Cu, where heights are negative, to 1.0 Å beyond the interface. The guest wasn't tried on the sites of the TaN or inside that, where it may lie lower. An optimiser of ours then relaxed on r²SCAN's forces the forms that might be lowest, and the forms and saddles of the lowest routes, aiming at 0.03 eV/Å, on 6 k-points and with a Gaussian smearing of 0.25 eV. Those runs had no spin. It passed by those of the host's hops that the potential, corrected by the case's DFT results, put about 0.3 eV or more under their route's top. Hops in which atoms pass from site to site in a ring round the cell were left out. Each relaxed hop was traced from end to end, in steps that move no atom by more than about 1 Å, so a short one may have no points but its ends and its top. No frequencies were calculated. Each energy is a single point on 35 k-points, with a search for lower electronic states, extrapolated from a smearing of 0.15 eV. There the program solves a few k-points and interpolates to the rest, and the search's trials take a coarser mesh. The other methods are such single points on r²SCAN's deciding structures, on 35 k-points, scaled to their own volume of Cu: PBEsol (480 eV, lengths × 0.9964) and RPBE (480 eV, lengths × 1.0269). Lengths, charges and moments are r²SCAN's. A route is a chain of hops that carries Se on without end, at least partly along the named direction, and its migration barrier is its highest point over that defect's lowest form. A guest and its vacancy or extra atom travel together, within about half the cell's width, so routes on which they part are left out. Each activation energy counts from the lowest state in its own cell, so where the interface binds the mover it can have a higher one than the crystal and still carry more. An activation energy adds the cost of forming that defect from the lowest state of Se in the same cell, with the host's atoms taken from or given to the perfect crystal.", "known_errors": "In random cases without a gap, a second search, twice as hard and on another potential, changed the easiest direction's value by 0.03 eV on average (2% of the mean value), and by over 0.1 eV in 4 of 32, and the other direction's by 0.02 eV on average (1% of the mean value), and by over 0.1 eV in 3 of 32. In tests, mostly of metals' grain boundaries, a new search in a cell of about twice the area changed the easiest direction's value by 0.15 eV on average (8% of the mean value), and by over 0.1 eV in 7 of 12, and the other direction's by 0.13 eV on average (6% of the mean value), and by over 0.1 eV in 3 of 11. One ordered boundary or interface at 0 K isn't a real one, which is more disordered and has many routes.", "lab_check": "This sort missed its lab check, of activation energies along wires' interfaces. Differences between liners or caps were off by 0.39 eV, or 128% of their measured size. Real liners and caps are often amorphous, and ours are crystals.", "clean_interface": {"method": "r²SCAN", "surface_cells_of_wire_and_partner": [4, 3], "angle_between_their_shortest_lattice_vectors_deg": 30.0, "wire_strain_percent": 0, "partner_principal_strains_percent": [-0.6, -0.6], "wire_thickness_A": 14.0, "partner_thickness_A": 9.9, "wire_atoms_in_a_full_layer": 12, "wire_atoms_added_at_the_interface": 0, "wires_outer_layers": [{"atoms": 12, "spacing_from_the_partners_first_layer_A": 1.65}], "pairs_across_the_interface": {"Cu-N": {"shortest_A": 1.88, "within_2.44_A": {"pairs_per_nm2": 31.6, "mean_A": 2.1}}, "Cu-Ta": {"shortest_A": 2.92, "within_3.62_A": {"pairs_per_nm2": 40.6, "mean_A": 3.34}}}, "work_of_parting_one_layer_within_the_wire_J_m2": 3.32, "found_by": "learned potentials' searches over translations and the number of the wire's atoms, with the lowest forms relaxed in r²SCAN. The orientation and termination were chosen, and the interface was kept sharp."}, "in_the_perfect_crystal": [{"defect": "Se on a site", "searched": {"PET-MAD": {"starts": 5, "forms": 1}, "r²SCAN": {"forms": 1}}, "forms": [{"form": "A", "Se": {"neighbours_A": {"Cu": [2.59, 2.59, 2.59, 2.59, 2.59, 2.6, 2.6, 2.6, 2.6, 2.6, 2.6, 2.6]}, "next_atom_beyond_those_A": 3.6, "Voronoi_volume_A3": 12.3, "from_the_nearest_Cu_site_A": 0.0, "Bader_charge_e": -0.54}, "over_the_lowest_form_eV": {"r²SCAN": 0.0}}], "lowest_form_over_the_lowest_state_of_Se_here_eV": {"r²SCAN": 0.0, "PBEsol": 0.0, "RPBE": 0.0}}, {"defect": "Se in place of Cu, with one Cu vacancy", "searched": {"PET-MAD": {"starts": 20, "forms": 5, "paths": 9}, "r²SCAN": {"forms": 1, "paths": 2, "further_tops_looked_at": 1}}, "forms": [{"form": "A", "Se": {"neighbours_A": {"Cu": [2.5, 2.5, 2.51, 2.51, 2.58, 2.6, 2.68, 2.68, 2.69, 2.69, 2.73]}, "next_atom_beyond_those_A": 3.45, "Voronoi_volume_A3": 13.5, "from_the_nearest_Cu_site_A": 0.19, "Bader_charge_e": -0.53}, "emptiest_Cu_site_before_it_was_emptied": {"neighbours_A": {"Cu": [2.53, 2.53, 2.53, 2.53, 2.53, 2.53, 2.53, 2.53, 2.53, 2.53, 2.53, 2.53]}, "next_atom_beyond_those_A": 3.58, "Voronoi_volume_A3": 11.4}, "nearest_atom_to_that_site_now_A": 2.33, "Se_to_that_A": 2.33, "over_the_lowest_form_eV": {"r²SCAN": 0.0}}], "lowest_form_over_the_lowest_state_of_Se_here_eV": {"r²SCAN": 0.7, "PBEsol": 0.83, "RPBE": 0.63}, "main_hops": [{"hop": 1, "between_forms": ["A", "A"], "atoms_that_move_A": [["Se", 2.14]], "Se_at_the_top": {"neighbours_A": {"Cu": [2.36, 2.36, 2.36, 2.36, 2.79, 2.79, 2.8, 2.81]}, "next_atom_beyond_those_A": 3.35, "Voronoi_volume_A3": 15.1, "Bader_charge_e": -0.49}, "top_over_its_two_ends_eV": {"r²SCAN": [0.35, 0.35]}, "top_over_the_lowest_form_eV": {"r²SCAN": 0.35}}, {"hop": 2, "between_forms": ["A", "A"], "atoms_that_move_A": [["Cu", 2.59]], "Cu_at_the_top": {"neighbours_A": {"Cu": [2.29, 2.36, 2.37, 2.65, 2.65, 2.87, 2.88], "Se": [2.34]}, "next_atom_beyond_those_A": 3.24, "Voronoi_volume_A3": 14.6, "Bader_charge_e": 0.15}, "top_over_its_two_ends_eV": {"r²SCAN": [0.88, 0.88]}, "top_over_the_lowest_form_eV": {"r²SCAN": 0.88}}], "lowest_route_in_any_direction": {"hops_in_a_repeat": 4, "repeat_A": 2.53, "highest_hop": 2, "migration_barrier_eV": {"r²SCAN": 0.88, "PBEsol": 0.91, "RPBE": 0.76}}}, {"defect": "Se as an interstitial, or on a site beside an interstitial Cu atom", "not_calculated": "The learned potential put this defect's forms, and any routes that it found, over 1 eV above another's."}], "at_the_interface": [{"defect": "Se on a site", "searched": {"PET-MAD": {"starts": 20, "forms": 4}, "r²SCAN": {"forms": 3}}, "forms": [{"form": "A", "Se": {"height_A": -2.94, "neighbours_A": {"Cu": [2.43, 2.54, 2.55, 2.56, 2.56, 2.58, 2.59, 2.61, 2.61, 2.62, 2.68, 2.73]}, "next_atom_beyond_those_A": 3.55, "Voronoi_volume_A3": 12.2, "from_the_nearest_Cu_site_A": 0.04, "Bader_charge_e": -0.53}, "over_the_lowest_form_eV": {"r²SCAN": 0.0}}, {"form": "B", "Se": {"height_A": -1.04, "neighbours_A": {"N": [1.99], "Cu": [2.47, 2.47, 2.47, 2.54, 2.54, 2.54, 2.64, 2.64, 2.64]}, "next_atom_beyond_those_A": 3.44, "Voronoi_volume_A3": 11.3, "from_the_nearest_Cu_site_A": 0.06, "Bader_charge_e": -0.16}, "over_the_lowest_form_eV": {"r²SCAN": 0.1}}], "lowest_form_over_the_lowest_state_of_Se_here_eV": {"r²SCAN": 0.12, "PBEsol": 0.0, "RPBE": 0.2}}, {"defect": "Se in place of Cu, with one Cu vacancy", "searched": {"PET-MAD": {"starts": 96, "forms": 60, "paths": 149}, "r²SCAN": {"forms": 12, "paths": 8, "further_tops_looked_at": 11}}, "forms": [{"form": "A", "Se": {"height_A": -2.79, "neighbours_A": {"Cu": [2.39, 2.48, 2.49, 2.56, 2.58, 2.61, 2.62, 2.66, 2.66, 2.67, 2.7]}, "next_atom_beyond_those_A": 3.47, "Voronoi_volume_A3": 13.2, "from_the_nearest_Cu_site_A": 0.13, "Bader_charge_e": -0.53}, "emptiest_Cu_site_before_it_was_emptied": {"height_A": -0.77, "neighbours_A": {"N": [2.13, 2.14]}, "next_atom_beyond_those_A": 2.48, "Voronoi_volume_A3": 10.9}, "nearest_atom_to_that_site_now_A": 2.17, "Se_to_that_A": 2.47, "over_the_lowest_form_eV": {"r²SCAN": 0.0}}, {"form": "B", "Se": {"height_A": -2.82, "neighbours_A": {"Cu": [2.37, 2.5, 2.53, 2.54, 2.6, 2.62, 2.63, 2.63, 2.64, 2.64, 2.69]}, "next_atom_beyond_those_A": 3.51, "Voronoi_volume_A3": 13.1, "from_the_nearest_Cu_site_A": 0.13, "Bader_charge_e": -0.53}, "emptiest_Cu_site_before_it_was_emptied": {"height_A": -0.77, "neighbours_A": {"N": [2.13, 2.14]}, "next_atom_beyond_those_A": 2.48, "Voronoi_volume_A3": 10.9}, "nearest_atom_to_that_site_now_A": 2.16, "Se_to_that_A": 2.44, "over_the_lowest_form_eV": {"r²SCAN": 0.05}}, {"form": "C", "Se": {"height_A": -2.62, "neighbours_A": {"Cu": [2.45, 2.47, 2.52, 2.54, 2.59, 2.6, 2.63, 2.66, 2.78, 2.8, 2.8]}, "next_atom_beyond_those_A": 3.31, "Voronoi_volume_A3": 13.6, "from_the_nearest_Cu_site_A": 0.23, "Bader_charge_e": -0.51}, "emptiest_Cu_site_before_it_was_emptied": {"height_A": -0.77, "neighbours_A": {"N": [2.13, 2.14]}, "next_atom_beyond_those_A": 2.48, "Voronoi_volume_A3": 10.9}, "nearest_atom_to_that_site_now_A": 2.17, "Se_to_that_A": 2.31, "over_the_lowest_form_eV": {"r²SCAN": 0.06}}, {"form": "D", "Se": {"height_A": -1.05, "neighbours_A": {"N": [1.99], "Cu": [2.42, 2.45, 2.46, 2.47, 2.47, 2.59, 2.71, 2.73]}, "next_atom_beyond_those_A": 3.4, "Voronoi_volume_A3": 12.2, "from_the_nearest_Cu_site_A": 0.09, "Bader_charge_e": -0.14}, "emptiest_Cu_site_before_it_was_emptied": {"height_A": -0.77, "neighbours_A": {"N": [2.13, 2.14]}, "next_atom_beyond_those_A": 2.48, "Voronoi_volume_A3": 10.9}, "nearest_atom_to_that_site_now_A": 2.16, "Se_to_that_A": 2.55, "over_the_lowest_form_eV": {"r²SCAN": 0.32}}, {"form": "E", "Se": {"height_A": -1.33, "neighbours_A": {"Cu": [2.3, 2.33, 2.42, 2.42, 2.46, 2.63, 2.8, 2.88], "N": [2.6, 2.81]}, "next_atom_beyond_those_A": 3.05, "Voronoi_volume_A3": 13.1, "from_the_nearest_Cu_site_A": 0.61, "Bader_charge_e": -0.35}, "emptiest_Cu_site_before_it_was_emptied": {"height_A": -0.77, "neighbours_A": {"N": [2.13, 2.14]}, "next_atom_beyond_those_A": 2.48, "Voronoi_volume_A3": 10.9}, "nearest_atom_to_that_site_now_A": 2.18, "Se_to_that_A": 2.37, "over_the_lowest_form_eV": {"r²SCAN": 0.58}}, {"form": "F", "Se": {"height_A": -1.33, "neighbours_A": {"Cu": [2.33, 2.34, 2.34, 2.54, 2.57, 2.6, 2.66, 2.67, 2.67], "N": [2.67, 2.72]}, "next_atom_beyond_those_A": 3.25, "Voronoi_volume_A3": 12.2, "from_the_nearest_Cu_site_A": 0.56, "Bader_charge_e": -0.37}, "emptiest_Cu_site_before_it_was_emptied": {"height_A": -0.77, "neighbours_A": {"N": [2.13, 2.14]}, "next_atom_beyond_those_A": 2.48, "Voronoi_volume_A3": 10.9}, "nearest_atom_to_that_site_now_A": 2.16, "Se_to_that_A": 4.33, "over_the_lowest_form_eV": {"r²SCAN": 0.91}}, {"form": "G", "Se": {"height_A": -1.36, "neighbours_A": {"Cu": [2.26, 2.32, 2.4, 2.43, 2.46, 2.71, 2.77, 2.82], "N": [2.72, 2.74]}, "next_atom_beyond_those_A": 3.12, "Voronoi_volume_A3": 12.8, "from_the_nearest_Cu_site_A": 0.7, "Bader_charge_e": -0.38}, "emptiest_Cu_site_before_it_was_emptied": {"height_A": -0.98, "neighbours_A": {"N": [1.88], "Cu": [2.42, 2.42, 2.42, 2.48, 2.48, 2.48, 2.59, 2.59, 2.59]}, "next_atom_beyond_those_A": 3.41, "Voronoi_volume_A3": 10.5}, "nearest_atom_to_that_site_now_A": 1.89, "Se_to_that_A": 2.25, "over_the_lowest_form_eV": {"r²SCAN": 1.08}}], "lowest_form_over_the_lowest_state_of_Se_here_eV": {"r²SCAN": 0.0, "PBEsol": 0.03, "RPBE": 0.0}, "main_hops": [{"hop": 1, "between_forms": ["D", "G"], "atoms_that_move_A": [["Se", 2.19]], "Se_at_the_top": {"height_A": -1.38, "neighbours_A": {"Cu": [2.21, 2.31, 2.36, 2.38, 2.49], "N": [2.72]}, "next_atom_beyond_those_A": 2.83, "Voronoi_volume_A3": 13.6, "Bader_charge_e": -0.37}, "top_over_its_two_ends_eV": {"r²SCAN": [0.8, 0.05]}, "top_over_the_lowest_form_eV": {"r²SCAN": 1.12}}, {"hop": 2, "between_forms": ["one that isn't listed", "G"], "atoms_that_move_A": [["Cu", 2.26]], "Cu_at_the_top": {"height_A": -0.69, "neighbours_A": {"N": [2.03, 2.36, 2.45], "Cu": [2.35, 2.39, 2.42]}, "next_atom_beyond_those_A": 2.75, "Voronoi_volume_A3": 12.6, "Bader_charge_e": 0.42}, "top_over_the_lowest_form_eV": {"r²SCAN": 1.23}}, {"hop": 3, "between_forms": ["E", "F"], "atoms_that_move_A": [["Cu", 2.45]], "Cu_at_the_top": {"height_A": -0.89, "neighbours_A": {"N": [1.9]}, "next_atom_beyond_those_A": 2.31, "Voronoi_volume_A3": 13.7, "Bader_charge_e": 0.37}, "top_over_its_two_ends_eV": {"r²SCAN": [0.67, 0.34]}, "top_over_the_lowest_form_eV": {"r²SCAN": 1.25}}], "lowest_route_along_[-101]": {"hops_in_a_repeat": 14, "repeat_A": {"[-101]": 2.53, "[1-21]": 4.38}, "highest_hop": 3, "migration_barrier_eV": {"r²SCAN": 1.25, "PBEsol": 1.27, "RPBE": 0.98}}, "lowest_route_along_[1-21]": {"hops_in_a_repeat": 14, "repeat_A": {"[-101]": 2.53, "[1-21]": 4.38}, "highest_hop": 3, "migration_barrier_eV": {"r²SCAN": 1.25, "PBEsol": 1.27, "RPBE": 0.98}}}, {"defect": "Se as an interstitial, or on a site beside an interstitial Cu atom", "not_calculated": "The learned potential put this defect's forms, and any routes that it found, over 1 eV above another's."}], "result": {"in the perfect crystal": {"carried_in_r²SCAN_by": "Se in place of Cu, with one Cu vacancy", "activation_energy_eV": {"r²SCAN": 1.58, "PBEsol": 1.74, "RPBE": 1.39}}, "along [-101]": {"carried_in_r²SCAN_by": "Se in place of Cu, with one Cu vacancy", "activation_energy_eV": {"r²SCAN": 1.25, "PBEsol": 1.3, "RPBE": 0.98}}, "along [1-21]": {"carried_in_r²SCAN_by": "Se in place of Cu, with one Cu vacancy", "activation_energy_eV": {"r²SCAN": 1.25, "PBEsol": 1.3, "RPBE": 0.98}}, "segregation_energy_eV_negative_if_bound": {"r²SCAN": 0.03, "PBEsol": 0.11, "RPBE": -0.11}, "easiest_top_over_the_lowest_state_in_the_perfect_crystal_eV": {"r²SCAN": 1.28, "PBEsol": 1.41, "RPBE": 0.87}, "easiest_direction_less_the_perfect_crystal_eV": {"r²SCAN": -0.33, "PBEsol": -0.44, "RPBE": -0.41}, "agreement": "The methods agree on the sign. In r²SCAN, PBEsol and RPBE the activation energy is lower along the interface. They span 0.11 eV, or 25% of the largest.", "with_the_segregation_energy_counted": {"about": "That difference plus the segregation energy is the change in the activation energy of the flux of Se, while it's dilute and in equilibrium with the perfect crystal. A strongly bound one soon fills its sites, and then gains less.", "easiest_direction_less_the_perfect_crystal_eV": {"r²SCAN": -0.31, "PBEsol": -0.33, "RPBE": -0.52}, "agreement": "The methods agree on the sign. In r²SCAN, PBEsol and RPBE that flux has a lower activation energy along the interface. They span 0.21 eV, or 40% of the largest."}, "log10_rates": {"about": "The common logarithm of (kT/h) exp(−E/kT), per second, with that activation energy as E. The prefactor is assumed, and entropies and correlation are left out, so it may be off by a few powers of ten.", "at_100_C": {"easiest direction": {"r²SCAN": -4.0, "PBEsol": -4.7, "RPBE": -0.3, "spread": 4.4}, "perfect crystal": {"r²SCAN": -8.4, "PBEsol": -10.6, "RPBE": -5.9, "spread": 4.7}}, "at_400_C": {"easiest direction": {"r²SCAN": 3.8, "PBEsol": 3.4, "RPBE": 5.8, "spread": 2.4}, "perfect crystal": {"r²SCAN": 1.3, "PBEsol": 0.1, "RPBE": 2.7, "spread": 2.6}}}}, "structures": {"of": "Se in place of Cu, with one Cu vacancy, at the interface, relaxed in r²SCAN", "cell_A": [[7.5849, 4.3791, 0.0], [-7.5849, 4.3791, 0.0], [0.0, 0.0, 23.9352]], "interface_at_z_A": 11.97, "symbols": "Ta Ta Ta N N N Ta Ta Ta N N N Ta Ta Ta N N N Cu Cu Cu Cu Cu Cu Cu Cu Cu Cu Cu Cu N N N Ta Ta Ta N N N Ta Ta Ta N N N N N N Ta Ta Ta N N N Ta Ta Ta N N N N N N Ta Ta Ta N N N Ta Ta Ta N N N Cu Cu Cu Cu Cu Cu Cu Cu Cu Cu Cu Cu Cu Cu Cu Cu Cu Cu Cu Cu Cu Cu Cu Cu Cu Cu Cu Cu Cu Cu Cu Cu Cu Cu Cu Cu Cu Cu Cu Cu Cu Cu Cu Cu Cu Cu Cu Cu Cu Cu Cu Cu Cu Cu Cu Cu Cu Cu Cu Cu Cu Cu Cu Cu Cu Cu Cu Cu Cu Cu Se", "lowest_form_A": [[-1.68, 2.92, 19.83], [3.37, 0.01, 19.83], [0.84, 1.46, 19.83], [1.68, 2.92, 20.98], [1.68, 0.0, 21.09], [-0.84, 1.46, 21.1], [-4.21, 7.3, 19.83], [0.84, 4.39, 19.83], [-1.69, 5.84, 19.83], [-0.84, 7.3, 20.98], [-0.84, 4.38, 21.09], [-3.37, 5.84, 21.1], [0.85, 7.3, 19.83], [5.9, 4.39, 19.83], [3.37, 5.84, 19.83], [4.21, 7.3, 20.98], [4.21, 4.38, 21.09], [1.68, 5.84, 21.1], [1.68, 2.92, 22.86], [2.97, 0.68, 22.65], [0.45, 0.78, 22.65], [-0.9, 2.92, 22.65], [-0.84, 7.3, 22.86], [0.45, 5.06, 22.65], [-2.08, 5.16, 22.65], [-3.43, 7.3, 22.65], [4.21, 7.3, 22.86], [5.5, 5.06, 22.65], [2.98, 5.16, 22.65], [1.63, 7.3, 22.65], [1.69, 2.92, 12.87], [1.7, 0.0, 12.75], [-0.85, 1.43, 12.77], [-1.66, 2.93, 13.97], [3.37, 0.01, 14.02], [0.83, 1.46, 14.01], [1.68, 2.92, 15.51], [1.68, 0.0, 15.5], [-0.84, 1.47, 15.5], [3.37, 2.92, 16.93], [3.37, 0.0, 16.92], [0.84, 1.46, 16.92], [1.68, 2.92, 18.34], [1.68, 0.0, 18.34], [-0.84, 1.46, 18.34], [-0.84, 7.31, 12.88], [-0.85, 4.42, 12.76], [-3.37, 5.85, 12.77], [-4.21, 7.31, 14.02], [0.84, 4.38, 14.01], [-1.69, 5.84, 14.03], [-0.84, 7.3, 15.52], [-0.85, 4.38, 15.5], [-3.38, 5.84, 15.51], [0.84, 7.3, 16.92], [0.84, 4.38, 16.92], [-1.69, 5.84, 16.93], [-0.84, 7.3, 18.34], [-0.84, 4.38, 18.34], [-3.37, 5.84, 18.35], [4.22, 7.3, 12.86], [4.22, 4.38, 12.76], [1.69, 5.84, 12.76], [0.85, 7.3, 14.02], [5.89, 4.38, 14.02], [3.37, 5.84, 14.02], [4.21, 7.3, 15.5], [4.21, 4.38, 15.51], [1.68, 5.84, 15.51], [5.9, 7.3, 16.92], [5.9, 4.38, 16.93], [3.37, 5.84, 16.92], [4.21, 7.3, 18.34], [4.21, 4.38, 18.34], [1.68, 5.84, 18.34], [2.95, 2.17, 0.84], [4.23, 0.02, 0.84], [1.68, -0.0, 0.77], [0.4, 2.19, 0.84], [-0.84, 1.46, 2.9], [-2.1, 3.65, 2.88], [0.42, 3.66, 2.88], [1.68, 1.46, 2.88], [0.43, 0.72, 4.95], [-0.83, 2.92, 4.94], [1.7, 2.92, 4.95], [2.95, 0.73, 4.95], [1.71, -0.01, 7.0], [0.44, 2.15, 6.99], [2.98, 2.18, 7.02], [4.21, 0.01, 7.01], [1.76, 1.38, 9.09], [-0.85, 1.42, 9.15], [-2.13, 3.68, 9.04], [1.74, 2.92, 11.01], [3.02, 0.67, 11.22], [0.44, 0.8, 11.24], [-3.25, 2.93, 11.0], [0.43, 6.55, 0.84], [1.7, 4.4, 0.84], [-0.84, 4.38, 0.77], [-2.13, 6.57, 0.84], [-3.37, 5.84, 2.9], [-4.63, 8.03, 2.88], [-2.11, 8.03, 2.88], [-0.84, 5.83, 2.88], [-2.11, 5.11, 4.94], [-3.36, 7.3, 4.95], [-0.83, 7.3, 4.95], [0.44, 5.11, 4.95], [-0.86, 4.4, 6.95], [-2.1, 6.57, 7.03], [0.44, 6.58, 7.02], [1.7, 4.39, 7.02], [-2.09, 8.04, 9.09], [-0.83, 5.86, 9.08], [-3.33, 5.84, 9.16], [-4.53, 8.05, 9.08], [-0.82, 7.3, 11.01], [0.47, 5.07, 11.28], [-2.02, 5.12, 11.24], [-3.38, 7.3, 11.22], [5.48, 6.55, 0.84], [6.76, 4.39, 0.84], [4.21, 4.38, 0.77], [2.93, 6.57, 0.84], [1.69, 5.84, 2.9], [0.43, 8.03, 2.88], [2.95, 8.04, 2.88], [4.21, 5.83, 2.89], [2.96, 5.11, 4.96], [1.7, 7.3, 4.95], [4.22, 7.3, 4.95], [5.49, 5.11, 4.95], [4.23, 4.38, 7.0], [2.96, 6.56, 7.03], [5.48, 6.56, 7.0], [6.75, 4.38, 7.02], [2.98, 8.01, 9.1], [4.26, 5.82, 9.08], [1.73, 5.87, 9.16], [0.46, 8.05, 9.08], [5.58, 5.12, 11.24], [3.04, 5.18, 11.21], [1.66, 7.3, 11.21], [0.35, 3.59, 9.17]], "top_of_the_easiest_route_A": [[-1.68, 2.92, 19.83], [3.37, 0.01, 19.83], [0.84, 1.46, 19.83], [1.68, 2.92, 20.98], [1.68, 0.0, 21.09], [-0.84, 1.46, 21.1], [-4.21, 7.3, 19.83], [0.84, 4.39, 19.83], [-1.69, 5.84, 19.83], [-0.84, 7.3, 20.98], [-0.84, 4.38, 21.09], [-3.37, 5.84, 21.1], [0.85, 7.3, 19.83], [5.9, 4.39, 19.83], [3.37, 5.84, 19.83], [4.21, 7.3, 20.98], [4.21, 4.38, 21.09], [1.68, 5.84, 21.1], [1.68, 2.92, 22.86], [2.97, 0.68, 22.65], [0.45, 0.78, 22.65], [-0.9, 2.92, 22.65], [-0.84, 7.3, 22.86], [0.45, 5.06, 22.65], [-2.08, 5.16, 22.65], [-3.43, 7.3, 22.65], [4.21, 7.3, 22.86], [5.5, 5.06, 22.65], [2.98, 5.16, 22.65], [1.63, 7.3, 22.65], [1.69, 2.94, 12.86], [1.61, 0.02, 12.9], [-0.85, 1.47, 12.78], [-1.68, 2.93, 14.02], [3.37, 0.03, 14.03], [0.85, 1.49, 14.04], [1.69, 2.93, 15.52], [1.69, 0.01, 15.54], [-0.85, 1.47, 15.51], [3.37, 2.93, 16.93], [3.37, 0.01, 16.93], [0.84, 1.47, 16.94], [1.69, 2.93, 18.34], [1.68, 0.0, 18.35], [-0.84, 1.47, 18.35], [-0.83, 7.32, 12.88], [-0.83, 4.39, 12.77], [-3.31, 5.88, 12.84], [-4.21, 7.31, 14.01], [0.85, 4.39, 14.02], [-1.68, 5.84, 14.04], [-0.85, 7.31, 15.52], [-0.84, 4.38, 15.51], [-3.37, 5.85, 15.52], [0.84, 7.3, 16.93], [0.84, 4.39, 16.93], [-1.68, 5.85, 16.93], [-0.84, 7.3, 18.34], [-0.84, 4.38, 18.34], [-3.37, 5.84, 18.35], [4.2, 7.34, 12.86], [4.25, 4.39, 12.77], [1.65, 5.85, 12.8], [0.86, 7.3, 14.02], [5.9, 4.39, 14.02], [3.37, 5.84, 13.98], [4.22, 7.31, 15.5], [4.21, 4.39, 15.5], [1.69, 5.84, 15.51], [5.9, 7.31, 16.93], [5.9, 4.39, 16.93], [3.37, 5.85, 16.92], [4.21, 7.3, 18.34], [4.21, 4.39, 18.34], [1.69, 5.84, 18.34], [2.95, 2.15, 0.82], [4.22, 0.0, 0.83], [1.68, -0.02, 0.76], [0.39, 2.18, 0.83], [-0.86, 1.44, 2.89], [-2.12, 3.63, 2.86], [0.4, 3.63, 2.86], [1.66, 1.42, 2.85], [0.4, 0.69, 4.91], [-0.88, 2.89, 4.92], [1.66, 2.86, 4.89], [2.93, 0.69, 4.9], [1.66, -0.06, 6.92], [0.35, 2.14, 6.95], [2.94, 2.14, 6.93], [4.2, -0.04, 6.95], [0.36, 3.58, 9.03], [1.58, 1.44, 8.89], [-0.9, 1.38, 9.17], [-2.08, 3.62, 9.01], [1.67, 2.86, 10.97], [0.43, 0.67, 11.28], [-0.87, 2.84, 11.19], [0.42, 6.53, 0.83], [1.69, 4.38, 0.83], [-0.85, 4.37, 0.76], [-2.14, 6.56, 0.83], [-3.38, 5.82, 2.88], [-4.64, 8.0, 2.85], [-2.12, 8.01, 2.87], [-0.86, 5.81, 2.86], [-2.12, 5.08, 4.91], [-3.38, 7.26, 4.92], [-0.86, 7.27, 4.92], [0.4, 5.07, 4.92], [-0.87, 4.35, 6.97], [-2.12, 6.53, 6.98], [0.4, 6.53, 6.96], [1.65, 4.28, 6.94], [-2.13, 7.98, 9.1], [-0.85, 5.79, 9.06], [-3.34, 5.84, 9.02], [-4.66, 8.0, 9.03], [-0.76, 7.27, 11.0], [0.39, 4.96, 11.16], [-2.08, 5.21, 11.23], [-3.45, 7.32, 11.23], [5.48, 6.53, 0.83], [6.75, 4.38, 0.83], [4.21, 4.36, 0.76], [2.92, 6.56, 0.83], [1.67, 5.8, 2.88], [0.41, 8.0, 2.86], [2.94, 8.0, 2.85], [4.2, 5.8, 2.87], [2.94, 5.04, 4.91], [1.68, 7.25, 4.9], [4.2, 7.26, 4.91], [5.46, 5.07, 4.96], [4.2, 4.32, 7.0], [2.93, 6.46, 6.93], [5.44, 6.52, 7.02], [6.72, 4.35, 7.02], [2.92, 7.8, 8.9], [4.17, 5.74, 9.13], [1.6, 5.7, 8.95], [0.42, 7.97, 9.03], [4.35, 7.35, 10.98], [5.42, 5.03, 11.22], [2.28, 6.33, 11.08], [2.8, 0.55, 10.67]]}, "run_times": ["search for forms and paths on the learned potential PET-MAD, 16 runs (107 to 147 atoms): 2 to 1,559 s each on 8 vCPUs (AMD EPYC, Intel Xeon).", "search for forms and paths on the learned potential PET-MAD, 2 runs (146 to 148 atoms): 657 to 5,236 s each on 16 vCPUs (Intel Xeon).", "force constants on the learned potential PET-MAD, from which DFT's optimiser starts, 10 runs (146 to 147 atoms): 44 to 220 s each on 8 vCPUs (AMD EPYC, Intel Xeon).", "r²SCAN relaxations of forms, paths and saddles in the DFT code, 14 runs (146 to 147 atoms): 11 to 103 s each on one H100.", "r²SCAN single point, with a search for lower electronic states, in the DFT code, 17 runs (107 to 147 atoms): 38 to 142 s each on one H100.", "PBEsol stresses of the perfect crystal, for its lattice, in the DFT code (1 atoms): 4 s on 16 vCPUs (AMD EPYC).", "PBEsol single point, with a search for lower electronic states, in the DFT code, 9 runs (107 to 147 atoms): 24 to 47 s each on one H100.", "RPBE stresses of the perfect crystal, for its lattice, in the DFT code (1 atoms): 5 s on 16 vCPUs (AMD EPYC).", "RPBE single point, with a search for lower electronic states, in the DFT code, 9 runs (107 to 147 atoms): 26 to 46 s each on one H100.", "r²SCAN single point, with a search for lower electronic states, in the DFT code (147 atoms): 881 s on 16 vCPUs (AMD EPYC).", "PBEsol single point, with a search for lower electronic states, in the DFT code (147 atoms): 477 s on 16 vCPUs (AMD EPYC).", "RPBE single point, with a search for lower electronic states, in the DFT code (147 atoms): 590 s on 16 vCPUs (AMD EPYC).", "r²SCAN relaxations of forms, paths and saddles in the DFT code, 4 runs (107 to 108 atoms): 268 to 636 s each on 8 vCPUs (AMD EPYC 9755)."]}